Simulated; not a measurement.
{"material": "amorphous Si₄₁B₃₄Na₂₅ oxide", "nominal_atomic_percent": {"B": 13.85, "Na": 10.18, "O": 59.27, "Si": 16.7}, "how_its_cells_were_made": "The learned potential PET-MAD-S 1.6 cooled 6 melts of about 100 atoms (starting temperature 3800 to 4400 K) at 100 to 120 K/ps, with its pressure corrected to DFT's, to 45% of their starting temperature, and then to 300 K in a few ps. VASP, in r²SCAN+rVV10 without spin, then relaxed each glass's atoms and volume at 0 K. Springs kept the hot anions from pairing. So fast a quench leaves more disorder than a real glass has, and the composition may really crystallise or unmix.", "cell": "Number 1 of 6. One cell's values scatter about the glass's.", "atoms_in_the_cell": {"B": 14, "Na": 10, "O": 60, "Si": 17}, "structure": {"method": "A learned potential's quench, last relaxed in r²SCAN+rVV10 by our DFT code.", "cubic_cell_side_angstrom": 10.843, "positions_angstrom": {"B": [[1.89, 0.12, 6.96], [10.13, 5.98, 1.3], [10.46, 7.5, 10.14], [7.87, 9.5, 4.36], [8.14, 2.82, 3.32], [1.01, 0.58, 2.93], [7.73, 0.38, 10.38], [9.36, 2.04, 9.19], [6.82, 0.6, 5.8], [3.41, 0.6, 8.94], [1.24, 8.54, 6.52], [6.57, 4.36, 7.16], [8.21, 2.44, 6.97], [7.0, 8.94, 9.68]], "Na": [[10.78, 2.93, 1.27], [9.46, 5.07, 7.31], [10.66, 10.81, 10.61], [3.98, 8.17, 6.35], [2.14, 6.23, 1.78], [2.16, 9.11, 9.62], [1.06, 2.56, 8.33], [4.54, 8.73, 2.74], [10.2, 0.12, 5.33], [9.42, 9.04, 7.99]], "O": [[3.25, 10.7, 6.38], [4.45, 10.49, 1.37], [1.24, 1.33, 6.38], [6.34, 0.68, 10.71], [6.93, 10.27, 5.16], [6.79, 2.77, 3.58], [2.45, 8.22, 2.66], [9.61, 6.08, 4.99], [0.31, 5.15, 1.26], [5.14, 6.95, 4.52], [8.73, 1.96, 2.46], [10.48, 2.13, 9.9], [7.08, 8.55, 3.58], [3.24, 5.65, 5.6], [5.99, 4.22, 1.57], [2.03, 8.38, 5.32], [2.16, 0.39, 8.44], [3.98, 10.43, 9.69], [2.24, 0.83, 2.14], [9.87, 7.04, 0.43], [7.82, 9.98, 9.51], [5.54, 1.15, 5.93], [1.34, 5.26, 7.47], [5.68, 4.96, 6.2], [0.73, 1.8, 3.76], [7.23, 7.83, 8.89], [8.67, 10.39, 3.49], [0.94, 9.91, 6.85], [8.2, 1.45, 9.57], [7.29, 5.78, 4.04], [9.13, 5.91, 2.3], [8.78, 8.75, 5.26], [10.84, 8.74, 9.9], [1.98, 7.87, 7.65], [4.24, 5.95, 0.52], [8.96, 3.76, 3.9], [3.67, 4.18, 9.56], [6.75, 5.83, 10.54], [1.34, 3.76, 5.38], [3.22, 2.01, 4.85], [1.17, 10.34, 3.85], [5.99, 6.88, 2.05], [4.9, 6.45, 8.82], [10.73, 0.4, 2.0], [10.67, 6.55, 9.05], [9.29, 2.58, 7.84], [7.26, 5.46, 7.91], [5.81, 3.56, 8.11], [10.81, 7.79, 6.45], [4.11, 1.74, 8.85], [7.95, 1.19, 6.39], [4.54, 2.15, 2.31], [3.23, 3.5, 7.15], [0.02, 8.0, 3.75], [4.25, 10.8, 3.85], [4.65, 4.39, 3.77], [8.52, 0.02, 0.74], [2.36, 6.48, 9.67], [5.89, 8.95, 10.52], [7.59, 3.55, 6.52]], "Si": [[4.29, 3.25, 8.37], [6.5, 7.09, 3.58], [5.8, 5.7, 0.98], [1.61, 2.18, 5.04], [1.5, 8.74, 3.8], [2.32, 4.58, 6.37], [8.83, 5.35, 3.76], [6.55, 6.36, 9.01], [9.1, 0.38, 2.19], [9.99, 7.68, 5.06], [3.8, 0.71, 2.44], [5.21, 10.42, 10.79], [3.79, 5.77, 9.81], [1.31, 6.6, 8.4], [4.1, 0.71, 5.3], [5.48, 3.35, 2.83], [4.76, 5.41, 5.03]]}}, "density": {"method": "The volume that VASP's r²SCAN+rVV10 gave after the learned potential's quench.", "known_error": "It was 4% from the measured density (root mean square) in 45 oxide glasses and dense films.", "g_per_cm3": 2.37}, "thermal_conductivity": {"method": "Calculated by the harmonic theory of Allen and Feldman, in r²SCAN+rVV10 without spin, by our plane-wave PAW DFT code. That relaxed the cell's atoms again at its volume, to 0.003 eV/Å, and found its force constants by perturbation theory, at 500 eV and Γ. They were interpolated to 4×4×4 wavevectors, with the long-ranged forces of the Born charges. A mode's diffusivity sums its couplings to the others by the heat flux, and we gave that sum's delta function a Gaussian's standard deviation of 1.5 meV, which is four spacings of the lower half of the modes. The modes have Bose–Einstein statistics, and the structure is frozen at every temperature. Anharmonicity, the long free paths of sound waves, any electrons' heat and a film's interfaces are left out.", "known_error": "It usually reads low, and it failed its check on films. For about 55 bulk oxide glasses at room temperature, it gave a median 0.8 of the measured value, and 0.65 to 1.1 for eight in ten. About a quarter of those were measured as diffusivities, which we multiplied by our own heat capacities. For 19 oxide and nitride films the median was 0.8 too, but that range was 0.5 to 1.6, and it predicted the changes between one laboratory's films no better than assuming none. In–Zn and In–Ga–Zn oxides read 0.45 to 0.75, and no oxide of Hf or Zr could be checked. Other temperatures are nearly unchecked, and the cold values can be much lower still, as Si₃N₄'s was at 100 K.", "at_300_k_w_per_m_k": 0.79, "along_x_y_and_z_at_300_k_w_per_m_k": [0.678, 0.843, 0.848], "by_temperature_w_per_m_k": {"100 K": 0.398, "150 K": 0.546, "200 K": 0.651, "250 K": 0.729, "300 K": 0.79, "400 K": 0.877, "500 K": 0.935, "600 K": 0.973}}, "dielectric_response": {"method": "Perturbation theory in r²SCAN+rVV10 by our DFT code, on a shifted 2×2×2 mesh, with the ions' part from the harmonic modes at Γ. One soft mode can dominate that part in a cell.", "known_error": "These weren't themselves checked against measurements. In 356 oxide cells both constants were a median 2% above those of a method in VASP, whose static constant erred by about 25% against measured oxides. That one was 1.6 to 1.8 times too high for five of nine films with much La or Zr, and only 0.4 to 0.6 of the four highest measured constants, those of Nb₂O₅, SrTa₂O₆, LaLuO₃ and a bismuth borate.", "electronic_dielectric_constant": 2.27, "static_dielectric_constant": 5.53, "mean_born_charges_e": {"B": 2.3, "Na": 1.09, "O": -1.61, "Si": 3.13}}, "run_times": ["r²SCAN+rVV10 relaxation, perturbation theory with a field and Allen–Feldman sums in our DFT code (101 atoms): 361 s on 16 vCPUs (AMD EPYC)."]}